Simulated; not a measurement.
{"formula": "BaO2", "space_group": "Pnma", "property": "lattice thermal conductivity", "of": {"temperature_K": 300}, "method": {"name": "the phonons' Boltzmann equation with three-phonon, four-phonon and isotope scattering, and wave-like tunnelling between branches, on forces from r²SCAN", "program": "The DFT code, phono3py 4.13 and FourPhonon 1.3, with our own scripts for the force constants", "known_error": "In our tests near 300 K, some in PBEsol, crystals that were too anharmonic for this method or had imaginary modes came out at 0.3 to 4 times the measured value."}, "notes": ["Wavevectors q are in the reciprocal axes of the conventional cell.", "The remaining notes are on the crystal's structure and ground state.", "The gap in r²SCAN is typically 20 to 30% too narrow, by our tests."], "caution": "Some of these results are doubtful; see the notes after them.", "structure": {"cell": {"a": 8.6, "b": 5.367, "c": 4.332}, "sites": [["Ba", "4c", 0.1238, 0.25, 0.1607], ["O", "4c", 0.3124, 0.25, 0.6013], ["O", "4c", 0.4293, 0.25, 0.8481]], "relaxed_in": "r²SCAN", "starting_structure": "a guess, made by putting other elements into another crystal's structure, and relaxing or resizing it with learned potentials"}, "values": {"conductivity_W_per_m_K": null}, "ground_state": {"method": "r²SCAN", "program": "dft", "energy_above_hull_meV_per_atom": 23, "magnetic_order": "none"}, "notes_on_the_results": {"notes": ["The conductivity isn't settled, since the calculation gives its phonons a mean width of 13.7% of their frequencies, which is too wide for the method, whose limit is 8%. That width may be the method's error, since the crystal has stiff bonds, with phonons up to 931 cm⁻¹, and where such bonds swing, as in a molecular ion, this method can overstate four-phonon scattering. Without four-phonon scattering, whose calculated rates are unsure once they are so high, the mean width would be 5.2%. The fitted force constants give no imaginary phonon.", "The solution itself came to 1.78 W/(m K), as a mean over directions. That and the figures below may be far off, and count as no values. In our tests, crystals that were too anharmonic mostly came out at 0.4 to 0.9 times their measured conductivities, but CuI at 4 times. The force constants were fitted to the forces in 118 randomly displaced supercells, with Born charges found by perturbation theory with r²SCAN.", "By direction, the solution came to 1.94 W/(m K) along a, 1.89 along b and 1.51 along c.", "The heat capacity is 2.13 MJ/(m³ K). In displacements as large as classical thermal motion's, the cubic forces are 24% of the harmonic ones. The strongest bonds set that figure, which says little of a loosely held atom. Over all the modes, most of which carry little heat, the phonons' widths are on average 13.7% of their frequencies, and would be 5.2% without four-phonon scattering. Four-phonon collisions make 19% of the scattering of those that carry the heat.", "Half of the heat is carried by phonons below 37 cm⁻¹, and nine tenths below 120, in a spectrum that reaches 931 and whose widest gap runs from 370 to 926. Half is carried by free paths of over 28 nm, in modes that hold 0.30% of the heat capacity. Half is carried by phonons that are faster than 2.2 km/s, and half by those that live longer than 8.6 ps. These medians follow whichever modes still carry the heat, so more scattering can raise them.", "By frequency, in steps of 50 cm⁻¹ from zero, the shares of the heat are 65, 21, 8, 1, 1 and 3%, with 2% above 300. By branch, counted from the lowest at each wavevector, the first 6 carry 38, 22, 13, 4, 3 and 2%, and the other 30 together 19%.", "These are the 8 modes with the largest shares of the heat on this mesh of 819 wavevectors, each with its number of equivalent wavevectors, its frequency, speed and lifetime, and their joint share: branch 1 at q = (1/7, 0, 0), ×2, 14 cm⁻¹, 2.6 km/s, 260 ps, 9.3%; branch 2 at q = (0, 1/9, 0), ×2, 17 cm⁻¹, 2.4 km/s, 140 ps, 5.8%; branch 1 at q = (0, 0, 1/13), ×2, 13 cm⁻¹, 2.2 km/s, 180 ps, 5.2%; branch 2 at q = (1/7, 0, 1/13), ×4, 19 cm⁻¹, 2.3 km/s, 79 ps, 4.4%; branch 1 at q = (0, 1/9, 0), ×2, 15 cm⁻¹, 2.2 km/s, 100 ps, 3.5%; branch 3 at q = (1/7, 1/9, 0), ×4, 42 cm⁻¹, 4.6 km/s, 10 ps, 2.4%; branch 1 at q = (1/7, 1/9, 1/13), ×8, 25 cm⁻¹, 2.3 km/s, 22 ps, 2.2%; branch 3 at q = (0, 1/9, 1/13), ×4, 40 cm⁻¹, 4.5 km/s, 8.8 ps, 2.0%. The modes nearest Γ also stand for the longer waves that the mesh misses, so their shares, and those of the lowest frequencies, depend on the mesh. The four-phonon rates are sampled at random, so the lifetime and share of a mode that is scattered mostly that way can be far off.", "It would be 23% higher without four-phonon scattering, the same with one isotope of each element, and the same by relaxation times, which treat every collision as resisting the flow. Tunnelling between modes gives 16% of it, or 0.28 W/(m K), which is left out of the shares of the heat above. Our own correction for the longest sound waves, which phono3py's mesh samples poorly, gives 14% of the conductivity. In grains of 100 nm, whose walls scatter every phonon, it is 1.24 W/(m K), or 70% as much. That includes 0.28 W/(m K) of tunnelling, which was calculated again with the walls' scattering added to the modes' widths. Of the heat in those grains, tunnelling aside, half is carried below 55 cm⁻¹ and nine tenths below 193, and the lowest three branches carry 58%. With tunnelling, the conductivity within such a grain is 1.24 W/(m K) along a, 1.38 along b and 1.10 along c. Tunnelling isn't calculated again for the mean values without four-phonon scattering and with one isotope of each element, but is held at 0.28 W/(m K).", "By the fitted force constants, the lowest optical mode at Γ is 64 cm⁻¹, with 98% of its kinetic energy on Ba; and the lowest mode of the waves that double the cell, at q = (1/2, 0, 0), is 48 cm⁻¹, moving the atoms mostly along b, with 85% of its kinetic energy on Ba and 15% on O. A mode can be low because its atoms are heavy, so these shares needn't show which atom is held most loosely.", "At 300 K its phonons are strongly damped. Heat then also shifts their frequencies, which is left out, and can change the value by a third or more. The widths and the four-phonon share may be too high, and the conductivity too low, since the crystal has stiff bonds, with phonons up to 931 cm⁻¹, and where such bonds swing, as in a molecular ion, this method can overstate four-phonon scattering.", "A separate calculation of its harmonic spectrum, by frozen waves, found no imaginary mode at its own wavevectors.", "The remaining notes are on the crystal's structure and ground state.", "The crystal lies 23 meV per atom above another structure of this formula, a measured one (COD 9013413) in space group I4/mmm."]}, "run_times": {"this_property": ["Drawing of randomly displaced supercells: 2 s on 4 vCPUs (AMD EPYC).", "r²SCAN single point, 62 runs: from 12 s (36 atoms, 6 k-points) to 22 s (60 atoms, 4 k-points) on 4 vCPUs (AMD EPYC), summing to 16 min.", "r²SCAN single point, 60 runs: from 7 s (48 atoms, 2×2×2 k-mesh) to 15 s (60 atoms, 2×2×2 k-mesh) on 16 vCPUs (AMD EPYC), summing to 9.8 min.", "r²SCAN DFPT permittivity and Born charges with their ground state (12 atoms, 48 k-points, further k-points of its own for the field's response): 10 s on 16 vCPUs (AMD EPYC).", "phono3py and FourPhonon, phonon Boltzmann transport with three-phonon scattering and randomly sampled four-phonon processes, after a fit of force constants to given forces (12 atoms, 819 three-phonon q-points): 4.7 min on 16 vCPUs (AMD EPYC).", "Together these used 5.0 vCPU-hours."]}}